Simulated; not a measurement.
{"formula": "Tl2InGaBr6", "space_group": "R-3", "property": "effective masses", "method": {"name": "r²SCAN+rVV10 without spin–orbit coupling or phonons, as the bare bands' conductivity masses, averaged over each edge's carriers at 300 K", "program": "The DFT code and BoltzTraP2 26.3.1", "known_error": "In our tests against HSE06 with spin–orbit coupling, r²SCAN's mean masses were 8% off for the electrons of 12 semiconductors and 13% off for the holes of nine, which were mostly too light."}, "notes": ["A carrier's mass is the harmonic mean over directions.", "The distance to the next band is the least at one k-point, among the states within 0.1 eV of the edge.", "Coordinates of k are in the reciprocal axes of the conventional cell.", "The remaining notes are on the crystal's structure and ground state.", "Without spin–orbit coupling, the gap in r²SCAN+rVV10 of a halide of Tl or Pb is typically about 10% too narrow."], "caution": "The crystal's structure or ground state is in some doubt; see the notes after the results.", "structure": {"cell": {"a": 7.979, "c": 17.825}, "sites": [["Tl", "6c", 0, 0, 0.2393], ["In", "3a", 0, 0, 0], ["Ga", "3b", 0, 0, 0.5], ["Br", "18f", 0.0302, 0.431, 0.753]], "relaxed_in": "r²SCAN+rVV10", "starting_structure": "a calculated one from the Alexandria database"}, "values": {"electron_mass_mₑ": 0.42, "electron_masses_by_direction_mₑ": {"in the ab plane": 0.38, "along c": 0.55}, "electron_density_of_states_mass_mₑ": 0.93, "effective_density_of_conduction_states_at_300_K_per_cm3": 2.3e+19, "conduction_bottom_at": "zone-boundary point k = (0.5, 0, 0.5)", "distance_to_the_next_conduction_band_eV": 1.84, "hole_mass_mₑ": 1.1, "hole_masses_by_direction_mₑ": {"in the ab plane": 0.96, "along c": 1.3}, "hole_density_of_states_mass_mₑ": 3.4, "effective_density_of_valence_states_at_300_K_per_cm3": 1.6e+20, "valence_top_at": "zone-boundary point k = (0, 0.5, 1)", "distance_to_the_next_valence_band_eV": 1.06}, "ground_state": {"method": "r²SCAN+rVV10", "program": "dft", "energy_above_hull_meV_per_atom": 76, "magnetic_order": "none"}, "notes_on_the_results": {"notes": ["The remaining notes are on the crystal's structure and ground state.", "The crystal's relaxation moved far from the starting structure.", "The crystal's relaxation began in space group R3 with 10 atoms in the primitive cell, and ended within 0.03 Å of the higher symmetry of space group R-3."]}, "run_times": {"this_property": ["r²SCAN+rVV10 single point with band energies (10 atoms, 3×3×3 k-mesh, bands at 30 k-points): 21 s on 4 vCPUs (Intel Xeon).", "r²SCAN+rVV10 single point with band energies, 5 runs (10 atoms, 3×3×3 k-mesh): from 18 s (bands at 261 k-points) to 34 s (bands at 320 k-points) on 16 vCPUs (Intel Xeon), summing to 2.2 min.", "BoltzTraP2, band interpolation and Boltzmann transport (10 atoms, 2 bands, 730 irreducible k-points): 15 s on 4 vCPUs (Intel Xeon).", "Together these used 37 vCPU-minutes."]}}